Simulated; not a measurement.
{"formula": "KTlSnBr6", "space_group": "P-31c", "property": "electric field gradients and quadrupole couplings", "method": {"name": "r²SCAN+rVV10", "program": "dft", "known_error": "In our tests on 74 crystals, 83 quadrupole couplings of various elements lay typically 10% from the measured ones, and within 25% four times in five, though small ones can be far off."}, "notes": ["The gradients are for atoms at rest. Vzz is the tensor's principal value of largest size. A coupling is the size of eQVzz/h, for the isotope's tabulated quadrupole moment Q (Stone, IAEA, INDC(NDS)-0833, 2021).", "Spin–orbit coupling is left out, which can move the gradients at and beside Tl and Sn. In our tests it moved some heavy elements' by next to nothing, and Bi's in Bi₂Se₃ by over half.", "We haven't compared a gradient at Tl with measurement, so the known error doesn't cover it.", "The remaining notes are on the crystal's structure and ground state.", "Without spin–orbit coupling, the gap in r²SCAN+rVV10 of a halide of Tl or Pb is typically about 10% too narrow."], "structure": {"cell": {"a": 7.831, "c": 12.314}, "sites": [["K", "2c", "1/3", "2/3", 0.25], ["Tl", "2b", 0, 0, 0], ["Sn", "2d", "2/3", "1/3", 0.25], ["Br", "12i", 0.0605, 0.3938, 0.6258]], "relaxed_in": "r²SCAN+rVV10", "starting_structure": "a calculated one from the Alexandria database"}, "values": {"sites": {"K": {"Vzz_1e21_V_per_m2": 1.06, "asymmetry": 0.0, "isotope": "39K", "quadrupole_coupling_size_MHz": 1.54, "highest_NQR_line_MHz": 0.771}, "Tl": {"Vzz_1e21_V_per_m2": 4.03, "asymmetry": 0.0}, "Sn": {"Vzz_1e21_V_per_m2": 0.044, "asymmetry": 0.0}, "Br": {"Vzz_1e21_V_per_m2": 39.2, "asymmetry": 0.18, "Vzz_axis": "towards a neighbouring Sn", "isotope": "79Br", "quadrupole_coupling_size_MHz": 293, "highest_NQR_line_MHz": 147}}}, "ground_state": {"method": "r²SCAN+rVV10", "program": "dft", "energy_above_hull_meV_per_atom": 79, "magnetic_order": "none"}, "notes_on_the_results": {"notes": ["By Löwdin's projections, Br's p orbital along the axis of Vzz holds 1.55 electrons, and the two across it 1.92 each on average. These counts move charge from anions to cations, so they compare only between sites with like neighbours, and to about 0.03 electron. In our tests such counts followed large changes of a gradient, but not always those of about 10%."]}, "run_times": {"this_property": ["r²SCAN+rVV10 single point with electric field gradients (18 atoms, 75 k-points): 7 s on 16 vCPUs (Intel Xeon).", "r²SCAN+rVV10 single point (18 atoms, 75 k-points): 10 s on 16 vCPUs (Intel Xeon).", "Together these used 4.5 vCPU-minutes."]}}